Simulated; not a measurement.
{"material": "amorphous Ge₄₇In₉S₃₀Te₁₄", "family": "selector and phase-change alloys", "design": {"base": "Ge", "second": "Te", "second_percent": 14, "third": "S", "third_percent": 30, "fourth": "In", "fourth_percent": 9}, "nominal_atomic_percent": {"Ge": 47.0, "In": 9.0, "S": 30.0, "Te": 14.0}, "method": "One cell of this glass, which learned potentials quenched from the melt and DFT then relaxed. One cell's values scatter about the glass's. The melts were cooled under a load, which was chosen to bring six trial glasses near their measured densities. So fast a quench leaves more disorder than a real glass has, and the composition may really crystallise or unmix. VASP then calculated the cells in r²SCAN+rVV10 at one k-point, without spin. A cell counts as relaxed if no force is over 0.15 eV/Å. A learned potential proposes how the ions follow a strain or a field, and directions in which it slides are pinned. That can leave one cell's modulus a fifth too high. The moduli are Voigt's averages, an upper bound. Neighbours are counted within 0.4 Å of the sum of their covalent radii but not across four-membered rings, and their means are over the atoms. The mean bond length averages each kind of bond's median. The formation energy is from the elements' crystals and molecules, whose runs had their own cutoff and k-meshes, with no correction. The electrons' responses are plain r²SCAN's. The spectrum is of independent electrons on a finer mesh, with the empty bands raised by HSE06's shift. Tauc's line is fitted where α is 100,000 to 400,000 per cm. The index is at 1550 nm, from that spectrum alone. The index leaves out the defects' absorption, below the Tauc gap or under 0.25 eV in r²SCAN. A nearly gapless cell's index can be a fifth from the others'.", "check_against_measurements": {"summary": "Against measurements on chalcogenide films and glasses, this method's mean error, and its root-mean-square error in a change, were: density 3% low and 4% (32 cases, and 1 with no value); Young's modulus 14% low and 20% (32 cases); index 7% high and 11% (18 cases); dielectric constant κ 4% high and 24% (8 cases, and 2 with no value); Tauc gap 22% low and 29% (27 cases). Over amorphous materials of all sorts, they were 1% high and 2% for 50 bond lengths, and 1% high and 13% for 53 coordination numbers. Between like materials the Tauc gap did no better than predicting no change. There were too few cases to judge dielectric constant κ. No formation energy or thermal conductivity was compared.", "properties": {"density": {"bar": "met", "least_change_taken_as_resolved": "10%"}, "Young's modulus": {"bar": "missed, with an error in a change of 20%, against a bar of 13% and 44% for predicting no change", "least_change_taken_as_resolved": "22%"}, "refractive index": {"bar": "missed, with an error in a change of 11%, against a bar of 3.5% and 22% for predicting no change", "least_change_taken_as_resolved": "13%"}, "mean bond length": {"bar": "missed, with an error in a change of 2.7% among films, against a bar of 2% and 22% for predicting no change", "least_change_taken_as_resolved": "4%"}, "mean coordination number": {"bar": "missed, with an error in a change of 13% (15% among films), against a bar of 10% and 69% for predicting no change", "least_change_taken_as_resolved": "17%"}}, "failed": {"Tauc gap, between like materials": "an error in a change of 29%, against a bar of 9% and 24% for predicting no change"}}, "atoms_in_the_cell": {"Ge": 46, "In": 8, "S": 29, "Te": 14}, "density_g_per_cm3": 4.578, "youngs_modulus_gpa": 34.904, "mean_coordination": 3.093, "mean_bond_length_angstrom": 2.526, "formation_energy_ev_per_atom": -0.098, "bulk_modulus_gpa": 24.147, "shear_modulus_gpa": 13.861, "failures": [], "structure_from_the_learned_potential": {"cubic_cell_side_angstrom": 13.557, "positions_angstrom": {"Ge": [[1.85, 9.826, 2.748], [9.409, 13.472, 5.566], [12.764, 6.382, 5.089], [11.654, 6.811, 0.217], [4.672, 10.677, 5.964], [5.896, 9.875, 12.367], [8.248, 6.439, 6.67], [11.634, 12.413, 4.913], [5.623, 0.698, 12.108], [3.054, 12.168, 0.389], [4.944, 5.707, 3.215], [0.027, 0.284, 12.137], [6.569, 4.569, 0.091], [9.65, 11.107, 12.859], [2.833, 0.619, 1.821], [4.913, 1.611, 2.652], [13.17, 2.527, 8.529], [4.552, 11.989, 11.929], [7.101, 2.999, 5.94], [1.589, 7.309, 8.411], [3.245, 7.601, 10.196], [0.93, 6.929, 1.848], [10.718, 3.377, 12.069], [6.178, 2.111, 0.573], [1.178, 10.398, 10.83], [9.228, 6.408, 4.377], [6.837, 9.591, 5.725], [9.711, 8.783, 11.86], [13.519, 3.418, 3.064], [13.417, 4.844, 7.295], [9.304, 5.765, 0.145], [2.086, 0.786, 10.81], [12.568, 1.632, 0.508], [7.0, 4.214, 11.208], [7.429, 1.845, 10.661], [6.174, 0.853, 4.697], [11.725, 0.427, 8.626], [3.106, 9.01, 4.887], [7.496, 12.178, 1.997], [9.523, 8.712, 2.939], [8.94, 9.787, 7.01], [1.054, 0.004, 3.365], [5.189, 8.358, 8.935], [6.047, 7.505, 6.741], [9.296, 0.04, 8.016], [3.374, 5.315, 10.996]], "In": [[1.47, 12.107, 7.434], [5.554, 8.229, 1.236], [5.787, 12.544, 9.092], [10.59, 3.491, 7.139], [3.625, 2.979, 6.421], [10.469, 0.082, 13.008], [0.727, 5.001, 11.203], [10.62, 3.652, 2.08]], "S": [[9.234, 2.143, 5.193], [3.807, 1.997, 11.578], [7.209, 9.101, 3.576], [12.672, 0.066, 2.181], [7.438, 11.655, 12.715], [6.751, 8.833, 10.469], [12.268, 7.569, 2.309], [3.86, 10.742, 1.94], [10.95, 4.879, 4.745], [12.795, 2.952, 10.843], [2.717, 8.978, 11.855], [9.208, 7.861, 8.136], [1.758, 1.551, 8.733], [4.279, 10.319, 8.173], [1.189, 11.536, 4.335], [8.607, 7.972, 0.309], [9.667, 1.55, 10.985], [7.556, 12.579, 4.548], [0.995, 5.395, 3.804], [13.498, 5.409, 0.069], [4.282, 6.912, 5.387], [2.84, 12.219, 10.357], [8.266, 4.535, 7.783], [12.37, 12.794, 10.489], [7.461, 1.373, 8.408], [12.282, 12.303, 7.22], [2.13, 5.225, 7.637], [11.992, 8.505, 12.361], [3.998, 3.515, 3.587]], "Te": [[0.576, 11.415, 13.284], [10.885, 9.776, 5.301], [10.013, 11.28, 1.945], [4.242, 13.311, 6.12], [4.102, 5.57, 13.461], [1.624, 2.726, 0.911], [8.844, 11.306, 9.133], [9.328, 5.483, 10.921], [8.457, 1.167, 1.45], [1.011, 8.951, 6.511], [7.39, 4.614, 3.634], [5.286, 4.694, 9.308], [12.752, 6.593, 9.319], [0.684, 1.873, 5.188]]}}, "structure_relaxed_by_dft": {"cubic_cell_side_angstrom": 13.627, "positions_angstrom": {"Ge": [[1.85, 9.891, 2.902], [9.488, 13.617, 5.665], [12.829, 6.777, 4.421], [11.73, 6.724, 0.293], [4.747, 10.769, 6.014], [5.79, 9.908, 12.47], [8.381, 6.537, 6.517], [11.733, 12.584, 5.006], [5.52, 0.782, 12.139], [3.012, 12.169, 0.478], [4.75, 5.508, 3.312], [0.025, 0.258, 12.251], [6.509, 4.611, 0.236], [9.664, 11.176, 12.852], [2.883, 0.512, 1.96], [4.967, 1.491, 2.852], [13.092, 2.505, 8.842], [4.506, 12.076, 12.102], [7.072, 3.179, 6.169], [1.615, 7.138, 8.302], [3.224, 7.625, 10.083], [1.149, 7.109, 1.598], [10.738, 3.243, 12.42], [5.767, 2.223, 0.595], [1.077, 10.42, 10.886], [9.11, 6.474, 4.062], [6.912, 9.686, 5.715], [9.662, 8.686, 12.034], [0.206, 3.592, 2.55], [13.565, 4.521, 7.348], [9.276, 5.753, 0.505], [2.061, 0.654, 10.813], [12.706, 1.642, 0.541], [7.076, 4.299, 11.418], [7.501, 1.936, 10.836], [6.3, 0.942, 4.9], [11.688, 0.444, 8.809], [3.188, 9.068, 4.981], [7.447, 12.318, 1.817], [9.603, 8.933, 2.944], [8.994, 9.928, 7.018], [0.997, 0.048, 3.409], [5.261, 8.409, 8.959], [6.135, 7.562, 6.733], [9.298, 0.105, 8.122], [3.474, 5.393, 11.001]], "In": [[1.532, 12.054, 7.5], [5.586, 8.342, 1.31], [5.802, 12.678, 9.237], [10.886, 3.76, 6.716], [3.205, 2.685, 6.526], [10.515, 0.096, 13.062], [0.82, 4.98, 11.267], [10.713, 2.751, 2.688]], "S": [[9.232, 2.215, 5.227], [3.931, 1.89, 10.9], [7.27, 9.249, 3.547], [12.779, 13.54, 2.136], [7.387, 11.669, 12.9], [6.752, 8.96, 10.571], [12.507, 7.853, 2.237], [3.846, 10.732, 2.031], [11.013, 5.098, 4.294], [12.895, 2.911, 11.144], [2.576, 8.884, 11.811], [9.251, 7.956, 8.073], [1.464, 1.328, 8.729], [4.37, 10.4, 8.226], [1.165, 11.671, 4.452], [8.62, 7.987, 0.482], [9.738, 1.623, 11.026], [7.658, 12.729, 4.65], [1.168, 5.623, 3.533], [0.066, 5.436, 0.108], [4.321, 7.013, 5.428], [2.853, 12.144, 10.453], [8.63, 4.669, 7.692], [12.332, 12.827, 10.644], [7.48, 1.423, 8.567], [12.438, 12.55, 7.316], [2.385, 5.089, 7.669], [11.982, 8.43, 12.486], [3.967, 3.334, 3.914]], "Te": [[0.538, 11.385, 13.397], [10.998, 9.937, 5.397], [10.0, 11.474, 1.946], [4.328, 13.424, 6.31], [4.252, 5.949, 13.42], [2.167, 2.661, 0.742], [8.846, 11.403, 9.189], [9.455, 5.54, 11.295], [8.275, 1.313, 1.143], [1.03, 8.935, 6.535], [7.291, 4.513, 3.666], [5.475, 4.757, 9.414], [12.858, 6.381, 9.267], [0.46, 2.074, 5.014]]}}, "run_times": ["melt and quench on a learned NEP in LAMMPS, and an anneal on PET-MAD-S 1.6, 6 runs (97 to 103 atoms): 1,291 to 1,624 s each on 4 vCPUs (AMD EPYC).", "r²SCAN+rVV10 relaxation in VASP, 6 runs (97 to 103 atoms): 535 to 1,570 s each on 16 vCPUs (AMD EPYC).", "r²SCAN response to a field in VASP, 3 runs (97 to 103 atoms): 1,099 to 5,364 s each on 16 vCPUs (AMD EPYC, Intel Xeon).", "r²SCAN+rVV10 force constants in VASP, 3 runs (97 to 103 atoms): 403 to 616 s each on 16 vCPUs (AMD EPYC, Intel Xeon).", "r²SCAN+rVV10 elastic constants in VASP, 6 runs (97 to 103 atoms): 647 to 1,080 s each on 16 vCPUs (AMD EPYC, Intel Xeon).", "HSE06 levels in VASP, 4 runs (97 to 103 atoms): 124 to 220 s each on 16 vCPUs (AMD EPYC, Intel Xeon).", "r²SCAN optical spectrum in VASP, 4 runs (97 to 103 atoms): 290 to 543 s each on 16 vCPUs (AMD EPYC, Intel Xeon).", "r²SCAN response to a field in VASP, with no result: 3,273 s on 16 vCPUs (Intel Xeon)."]}